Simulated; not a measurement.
{"material": "Cmcm TaB(111) on P6₃/mmc Tb(10-10)", "family": "joints between two conductors", "design": {"substrate": "Tb", "film": "TaB", "fit": 1}, "method": "One abrupt interface between two stoichiometric slabs in vacuum, at 0 K, with the film strained to the substrate. Indices are on the axes of each space group's standard setting. Each crystal was relaxed beforehand in r²SCAN+rVV10 in VASP. The learned potential PET-MAD ranked its faces and endings, and with D3 chose the arrangement, and but for magnetic metals and some other magnets set the film's thinning and inner displacements and each slab's far face, which DFT holds as they are. r²SCAN+rVV10 in our DFT code (PAW, 480 eV, dipole correction) relaxed up to 6 Å on each side of the interface, and the same atoms of each slab alone, for up to three pairs of endings. The values are those of the pair with the highest work of separation less the cost of its two cuts, which is the potential's less what the bare slabs gain in DFT.", "check_against_measurements": {"summary": "The works were compared with published values for 30 pairs. The 6 pairs of solid elements, whose values rest on estimated surface energies, were 0.27 J/m² off (root mean square), but the 24 of a metal on a carbide, nitride or boride, mostly measured as liquid drops and then raised by 28% (the median by which the solid metals' calculated surface energies exceed their liquids' measured surface tensions), were 1.3 J/m² too high on average, and their differences hardly beat predicting none (1.15 against 1.26 J/m²). The work functions of 41 faces, nearly all of elements, were 0.31 eV off, and 0.11 eV too low on average. Works between other compounds, and the distance, are unchecked. About a fifth of the library was added after this comparison: most of its magnets, ordered alloys and semimetals, every crystal of over 24 atoms, and those with Pr, Nd or a noble gas.", "properties": {"work of separation": {"bar": "missed, with an error in a change of 1.18 J/m², against a bar of 0.45 and 1.44 for predicting no change", "least_change_taken_as_resolved": "1.45 J/m²"}, "contact potential": {"bar": "missed, with an error in a change of 0.41 eV, against a bar of 0.30 and 0.82 for predicting no change", "least_change_taken_as_resolved": "0.45 eV"}}}, "known_limit": "Where our DFT code holds a lanthanide's 4f shell in the core, it uses pslibrary's PAW files with an added f projector. That projector was set by agreement with VASP, so a repeat in VASP isn't wholly independent.", "warnings": ["The 4f electrons of Tb are held in the core, as for a trivalent atom, by pslibrary's PAW files with an added f projector that was set by agreement with VASP.", "Nothing tests whether the two crystals would react, or whether this interface could be grown. Other faces, endings or oxygen contents can give very different values."], "substrate": {"formula": "Tb", "space_group": "P6_3/mmc", "lattice_lengths_A": [3.636, 3.636, 5.632], "face": "(10-10)", "cells_in_the_ending": 1, "outer_planes_before_relaxing": "Tb, Tb at 1.0 Å", "bare_work_function_eV": 3.43}, "film": {"formula": "TaB", "space_group": "Cmcm", "lattice_lengths_A": [3.273, 8.664, 3.15], "face": "(111)", "cells_in_the_ending": 1, "outer_planes_before_relaxing": "TaB, TaB at 0.7 Å, TaB at 2.3 Å, TaB at 2.9 Å", "note": "The lattice lengths are the unstrained crystal's, and the bare levels the strained film's.", "bare_work_function_eV": 4.42}, "fit": "2 cells of TaB(111) on 2 of Tb(10-10), with [11-2] along [0001], in 41.0 Å² and 64 atoms; the film is strained by +1.4% and −0.7% in the plane and +0.1% along its normal", "values": {"work_of_separation_J_per_m2": 3.34, "shortest_distance_across_A": 2.67, "contact_potential_eV": 0.99}, "standard_errors": {}, "definitions": {"work_of_separation_J_per_m2": "The energy to part the interface into two relaxed slabs, with the film still strained.", "shortest_distance_across_A": "The shortest distance between an atom of the substrate and one of the film.", "contact_potential_eV": "The film's work function less the substrate's, on the bare faces that join."}, "search": ["the learned potential PET-MAD, with D3's dispersion, relaxed 32 placings, and has a work of separation of 3.59 J/m² for this one", "Tb ends, before relaxing and in one cell of its face, in Tb, Tb at 1.0 Å", "TaB ends, before relaxing and in one cell of its face, in TaB, TaB at 0.7 Å, TaB at 2.3 Å, TaB at 2.9 Å", "the potential has no spin, and was given Y in place of Tb"], "other_endings": [], "bonding": "shortest distance across 2.67 Å (B–Tb, the film's atom first); contacts within 1.17 times their covalent radii and 0.7 Å of both atoms' shortest: B–Tb 14.6 per nm² at 2.67–2.80 Å, Ta–Tb 19.5 per nm² at 2.93–3.31 Å", "structure": {"cell_A": [[0.0, 5.632, 0.0], [-7.272, 0.0, 0.0], [0.0, 0.0, 38.4]], "symbols": "Tb Tb Tb Tb Tb Tb Tb Tb Tb Tb Tb Tb Tb Tb Tb Tb B Ta Ta B B Ta Ta B B Ta Ta B B Ta Ta B B Ta Ta B B Ta Ta B B Ta Ta B B Ta Ta B B Ta Ta B B Ta Ta B B Ta Ta B B Ta Ta B", "substrate_atoms": 16, "positions_from_the_learned_potential_A": [[-1.83, 4.22, 7.32], [-3.65, 1.4, 8.41], [-0.01, 4.22, 10.38], [-1.82, 1.41, 11.45], [-1.83, 4.23, 13.74], [-3.67, 1.44, 14.43], [-0.54, 4.19, 17.37], [-1.91, 1.45, 17.16], [-5.47, 4.22, 7.32], [-0.02, 1.4, 8.41], [-3.64, 4.22, 10.38], [-5.46, 1.41, 11.45], [-5.49, 4.22, 13.54], [-7.16, 1.38, 14.58], [-4.18, 4.39, 16.85], [-5.23, 1.59, 17.58], [-4.39, 4.84, 31.08], [-5.83, 1.1, 30.93], [-6.6, 3.93, 30.49], [-4.35, 3.09, 30.49], [-6.66, 0.16, 28.97], [-4.42, 4.94, 28.76], [-5.18, 2.11, 28.35], [-6.57, 4.07, 28.15], [-5.26, 3.96, 26.78], [-6.65, 0.3, 26.6], [-0.14, 3.1, 26.14], [-5.17, 2.25, 25.96], [-0.22, 4.97, 24.59], [-5.24, 4.13, 24.41], [-6.01, 1.29, 23.95], [-0.13, 3.26, 23.77], [-6.08, 3.16, 22.41], [-0.21, 5.11, 22.21], [-4.6, 5.1, 21.77], [-5.99, 1.45, 21.59], [-1.02, 4.14, 20.14], [-6.03, 3.32, 20.06], [-3.16, 3.27, 19.58], [-4.65, 5.26, 19.45], [-0.75, 2.03, 31.08], [-2.2, 3.92, 30.93], [-2.96, 1.11, 30.49], [-0.71, 0.27, 30.49], [-3.02, 2.98, 28.97], [-0.78, 2.12, 28.76], [-1.54, 4.92, 28.35], [-2.94, 1.25, 28.15], [-1.62, 1.14, 26.78], [-3.01, 3.12, 26.6], [-3.77, 0.28, 26.14], [-1.53, 5.07, 25.96], [-3.85, 2.16, 24.59], [-1.61, 1.31, 24.41], [-2.37, 4.11, 23.94], [-3.76, 0.44, 23.77], [-2.44, 0.34, 22.38], [-3.84, 2.31, 22.21], [-0.97, 2.29, 21.77], [-2.36, 4.26, 21.58], [-4.7, 1.34, 20.18], [-2.44, 0.44, 20.0], [-6.85, 0.46, 19.66], [-0.97, 2.44, 19.45]], "relaxed_positions_A": [[-1.83, 4.22, 7.32], [-3.65, 1.4, 8.41], [-0.01, 4.22, 10.38], [-1.82, 1.41, 11.45], [-1.84, 4.2, 13.74], [-3.68, 1.39, 14.38], [-0.52, 4.18, 17.34], [-1.93, 1.48, 17.07], [-5.47, 4.22, 7.32], [-0.02, 1.4, 8.41], [-3.64, 4.22, 10.38], [-5.46, 1.41, 11.45], [-5.5, 4.17, 13.54], [-7.14, 1.37, 14.54], [-4.26, 4.45, 16.84], [-5.18, 1.63, 17.5], [-4.39, 4.86, 31.03], [-5.83, 1.12, 30.89], [-6.59, 3.95, 30.45], [-4.34, 3.11, 30.45], [-6.65, 0.17, 28.93], [-4.41, 4.96, 28.72], [-5.18, 2.12, 28.31], [-6.57, 4.09, 28.11], [-5.25, 3.98, 26.73], [-6.64, 0.32, 26.55], [-0.13, 3.11, 26.1], [-5.16, 2.27, 25.91], [-0.21, 4.99, 24.55], [-5.24, 4.14, 24.36], [-6.01, 1.3, 23.92], [-0.12, 3.27, 23.72], [-6.09, 3.17, 22.36], [-0.21, 5.14, 22.16], [-4.6, 5.11, 21.72], [-5.99, 1.46, 21.55], [-1.03, 4.15, 20.08], [-6.05, 3.32, 19.99], [-3.16, 3.29, 19.55], [-4.65, 5.27, 19.4], [-0.75, 2.04, 31.03], [-2.19, 3.93, 30.89], [-2.95, 1.13, 30.45], [-0.71, 0.29, 30.45], [-3.02, 2.99, 28.93], [-0.78, 2.14, 28.72], [-1.54, 4.94, 28.31], [-2.93, 1.27, 28.11], [-1.61, 1.16, 26.73], [-3.0, 3.13, 26.55], [-3.77, 0.3, 26.1], [-1.52, 5.08, 25.91], [-3.85, 2.17, 24.55], [-1.6, 1.33, 24.36], [-2.37, 4.12, 23.91], [-3.76, 0.46, 23.72], [-2.45, 0.36, 22.33], [-3.84, 2.33, 22.16], [-0.97, 2.31, 21.72], [-2.36, 4.28, 21.53], [-4.69, 1.35, 20.11], [-2.44, 0.48, 19.96], [-6.84, 0.48, 19.61], [-0.98, 2.44, 19.4]], "largest_force_eV_per_A": 0.02}, "run_times": ["structure search with the learned potential PET-MAD and D3 (64 atoms): 97 s on 16 vCPUs (Intel Xeon).", "r²SCAN+rVV10 relaxation of a slab in our DFT code, 3 runs (16 to 64 atoms): 15 to 122 s each on 16 vCPUs (AMD EPYC, Intel Xeon).", "r²SCAN+rVV10 single point of a slab in our DFT code, 3 runs (16 to 64 atoms): 19 to 170 s each on 16 vCPUs (AMD EPYC, Intel Xeon)."]}